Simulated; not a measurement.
{"property": "capture of carriers at a defect's level", "host": "cuprite Cu₂O", "formula": "Cu2O", "space_group": "Pn-3m", "defect": "Cl on a site of O", "symbol": "Cl_O", "level": "(0/-1)", "method": "Every value is calculated by DFT, and not measured, in our plane-wave PAW DFT code. Each is under its method's name: the screened hybrid HSE06; DD-r²SCAN, which is r²SCAN with a share of 1/ε∞ = 0.156 of unscreened exact exchange; the middle-range hybrid HISS; or plain r²SCAN, whose gap is too narrow. The cell has 120 sites, on r²SCAN's lattice, with one mean-value k-point and smooth cutoffs centred on 510 eV (HSE06 and HISS) and 540 eV (DD-r²SCAN and r²SCAN). Each charge's start came from a search of many sites, shapes and spins in r²SCAN and HSE06, on an earlier build. HSE06 relaxed those starts. To find two states that a downhill path joins, one charge's structure is then given the other charge and relaxed. Each method relaxed both states at those spins, and followed each along the line through the minima, with closed shells kept unpolarised. Lower electronic states were searched for at both minima's structures, and not at the other points. The points take a looser SCF tolerance than the default, which moved a test's energy by under 0.2 meV. Where the carrier leaves its orbital on the defect, the difference of the two curves is extended as a straight line. Levels have Kumagai and Oba's correction (Phys. Rev. B 89, 195205), and count from that method's own band edges. The ions beyond the cell are added, as a second vibration that a point charge displaces, to the relaxation energies, Huang–Rhys factors, light, barriers and cross-sections. Cross-sections follow Alkauskas, Yan and Van de Walle (Phys. Rev. B 90, 075202), on each method's anharmonic curves. All take HSE06's electron–phonon coupling with the bands within 26 meV of the edge, uncorrected for the cell's charge, and a point charge's Sommerfeld factor at HSE06's harmonic mean mass. That analysis is by our own code. There is no spin–orbit coupling, dispersion term, vibrational entropy or narrowing of the gap by vibrations.", "lab_check": {"result": "This kind missed most of the marks that were set before it was compared with measurements. Only its levels passed. The figures are HSE06's, mostly for Si, Ge and GaN, and no gate oxide or silicon nitride was checked.", "levels": "Passed in HSE06 and DD-r²SCAN, and missed in the other two. 55 of 57 were found, and missed by 0.13 eV on average (10% of the gap), and by up to 0.67. DD-r²SCAN's missed by 0.13, HISS's by 0.18 and r²SCAN's by 0.28. Differences within a host missed by 0.14 eV, which is 90% of their mean size, though those over 0.2 eV had the right sign in 93% of pairs. The only three in oxides (Ga₂O₃ and ZnO) were all about 0.4 eV too shallow (34 to 71% of their depth). HSE06's gaps of GaN and AlN are 8% too narrow, and the other hybrids' 5 to 16% too wide. Oxides' gaps may be further off.", "relaxation_energies": "Missed. 20 were too large by 0.17 eV on average (53% of the measured mean), as an offset and not a factor, and the other hybrids' were larger still. In GaN about 0.07 eV of that comes from how the measured ones are defined. Changes within a host were good to 28%, and those over 0.1 eV had the right sign in 96% of pairs. Ten phonon energies were 37% too low, largely as they leave out the ions beyond the cell.", "light": "Missed. All 16 energies were too low, by 0.45 eV on average (17%; DD-r²SCAN's missed by 12% and HISS's by 11%) and by up to 1.3 in ZnO, though changes over 0.2 eV within a host all had the right sign. Ten widths in GaN were within 11% on average, but their order was unreliable.", "cross_sections": "Missed badly. 30 of 44 got a value. The 16 that release under three times their relaxation energy were off by a median factor of 10, and by up to 10⁵. The other 14 were off by a median factor of about 6,000, and by up to 10¹⁰ or more, nearly all too low, as were all 7 at attractive centres.", "barriers": "Missed. The cross-sections' own had a value for only 11, which missed by 0.02 eV on average, or as much as their size. Of the 16 classical barriers on the curves, 8 were under 0.1 eV, and the rest were 0.12 to 2.3 eV. So a high barrier or a small cross-section here doesn't show that the real capture is slow."}, "known_error": "A random sample, of 69 levels of 25 defects, was repeated in HSE06 in a cell about twice as large, at one k-point. In gaps over 2 eV the levels moved by 0.3% of the gap on average, the relaxation energies by 1.5% of their mean and the barriers by 5% of theirs. In narrower gaps those were 1.3%, 7% and 27%, the last mostly in a few cases. Cross-sections typically moved under twofold, but at worst by over 10⁵ (in Ge). By the later, fuller set of those repeats, about one in nine distances between the minima, and one in seven Huang–Rhys factors, moved by 10% or more. Searching 26 crossings in all coordinates changed their barriers by about 20% of their mean, and lowered 5 by over 0.1 eV. In a small cell, VASP's HSE06 repeated 172 sums of the two relaxation energies to 0.3% of their mean in the wider gaps, and to 0.5% in the narrower. In one more it ended in another electronic state, and was 55% higher. A barrier that rests on an extended curve is rough. Searching 61 defects again, with three times the random moves, found a lower state at 7 of their 183 stable charges (4%).", "definitions": "Q is the mass-weighted distance along the straight line from the higher charge's minimum (x = 0) to the lower's (x = 1). A charge's relaxation energy is its energy at the other's structure above its own minimum. Its phonon energy is from the cell's curvature along Q about that minimum, and its Huang–Rhys factor counts the phonons in its relaxation. A barrier on the curves is the least classical energy at which the two states meet, with the carrier at its band's edge. Tunnelling or a crossing off the line can make a real activation energy far lower, and a repulsive centre's field adds to it. Marcus's is (released − λ)²/4λ, for the mean relaxation energy λ, where the two are within twofold. A capture is inverted if it releases more than the final charge's relaxation energy. Light's energies are vertical ones, between the level and that band's edge. They're given where they lie in the gap and both charges keep the carrier on the defect, and don't show that it glows. A width is at half height, for a Gaussian. It takes one vibration along the line for all those in the cell, and so is narrower than they would give wherever soft and stiff ones both take part. A cross-section is for direct capture by many phonons alone, into one final structure, and is the coefficient over √(3kT/m), with the density-of-states mass. It leaves out capture through excited or hydrogen-like states, other vibrations, Auger capture and light, so a real one can be far larger. The carrier is taken to be in its band, though many oxides trap holes by themselves. A host's atom between the sites, with an empty site beside it, has sometimes just swung aside by about 1 Å, with its bonds whole. A small v is a vacancy.", "notes_with_values_in_HSE06_unless_they_name_another_method": ["Some of these results are doubtful; see the notes after them."], "band_gap_eV": {"HSE06": 2.03, "DD-r²SCAN": 2.14, "HISS": 2.86, "r²SCAN": 0.79}, "level_above_valence_band_eV": {"HSE06": 0.71, "DD-r²SCAN": 0.77, "HISS": 0.94, "r²SCAN": 0.31}, "distance_between_the_minima_u½Å": {"HSE06": 9.21, "DD-r²SCAN": 7.8, "HISS": 9.75, "r²SCAN": 4.37}, "longest_move_of_an_atom_Å": {"HSE06": 0.66, "DD-r²SCAN": 0.53, "HISS": 0.72, "r²SCAN": 0.28}, "part_of_each_relaxation_energy_from_ions_beyond_the_cell_eV": 0.03, "states": [{"charge": 0, "net_spin_μB": 1, "structure_in_HSE06": "One O lies between the sites, with 3 Cu at 1.80 to 1.82 Å. One Cl lies between the sites, with 4 Cu at 2.16 to 2.57 Å and 1 O at 2.79 Å. A 4-fold site of O is empty, 4.97 Å from the O and 2.76 Å from the Cl. A 4-fold site of O is empty, 1.35 Å from the O and 1.50 Å from the Cl. The two empty sites are 3.68 Å apart. Those two atoms are 2.79 Å apart. Of the host's other atoms, these have drawn together: Cu–Cu from 3.00 to 2.47 Å, Cu–Cu from 3.00 to 2.44 Å, Cu–Cu from 3.00 to 2.46 Å, Cu–Cu from 3.00 to 2.46 Å and Cu–Cu from 3.00 to 2.32 Å, and 1 more pairs.", "relaxation_energy_eV": {"HSE06": 0.27, "DD-r²SCAN": 0.22, "HISS": 0.41, "r²SCAN": 0.1}, "phonon_energy_meV": {"HSE06": 8, "DD-r²SCAN": 7, "HISS": 9, "r²SCAN": 6}, "Huang_Rhys_factor": {"HSE06": 30.0, "DD-r²SCAN": 25.0, "HISS": 41.0, "r²SCAN": 11.0}}, {"charge": -1, "net_spin_μB": 0, "structure_in_HSE06": "One O lies between the sites, with 3 Cu at 1.79 to 1.84 Å. One Cl lies 0.98 Å from a 2-fold site of Cu, with 4 Cu at 2.13 to 2.73 Å. One Cu lies between the sites, with 1 Cl at 2.13 Å, 6 Cu at 2.32 to 2.99 Å and 1 O at 2.85 Å. A 4-fold site of O is empty, 5.08 Å from the O, 2.56 Å from the Cl and 1.11 Å from the Cu. A 4-fold site of O is empty, 1.42 Å from the O, 1.45 Å from the Cl and 2.88 Å from the Cu. The two empty sites are 3.68 Å apart. Of the host's other atoms, these have drawn together: Cu–Cu from 3.00 to 2.46 Å, Cu–Cu from 3.00 to 2.44 Å and Cu–Cu from 3.00 to 2.47 Å.", "relaxation_energy_eV": {"HSE06": 0.22, "DD-r²SCAN": 0.18, "HISS": 0.32, "r²SCAN": 0.09}, "phonon_energy_meV": {"HSE06": 7, "DD-r²SCAN": 6, "HISS": 7, "r²SCAN": 5}, "Huang_Rhys_factor": {"HSE06": 28.0, "DD-r²SCAN": 26.0, "HISS": 39.0, "r²SCAN": 12.0}}], "electron_capture": {"reaction": "Cl_O(0) + e⁻ → Cl_O(-1)", "centre": "neutral", "energy_released_eV": {"HSE06": 1.33, "DD-r²SCAN": 1.37, "HISS": 1.92, "r²SCAN": 0.48}, "barrier_rests_on_an_extended_curve_in": "DD-r²SCAN", "barrier_on_the_curves_eV": {"HSE06": "not found, as too few points count", "DD-r²SCAN": "over 2.5", "HISS": "not found, as the level stops moving"}, "Marcus's_barrier_eV": {"HSE06": 1.19, "DD-r²SCAN": 1.73, "HISS": 1.65, "r²SCAN": 0.4}, "emitted_light_eV": {"HSE06": 1.1, "DD-r²SCAN": 1.19, "HISS": 1.6, "r²SCAN": 0.39}, "its_width_at_0_K_eV": {"HSE06": 0.13, "DD-r²SCAN": 0.13, "HISS": 0.14, "r²SCAN": 0.12}, "absorbed_light_that_frees_the_carrier_eV": {"HSE06": 1.59, "DD-r²SCAN": 1.59, "HISS": 2.33, "r²SCAN": 0.57}, "direct_multiphonon_cross_section_at_300_K_cm²": {"DD-r²SCAN": "under 1e-24", "r²SCAN": 4.3e-19}, "in_HSE06": {"coupling_eV_per_u½Å": 0.0034, "coupling_taken_at": "Cl_O(-1)", "Sommerfeld_factor_at_300_K": 1.0}}, "hole_capture": {"reaction": "Cl_O(-1) + h⁺ → Cl_O(0)", "centre": "attractive", "energy_released_eV": {"HSE06": 0.71, "DD-r²SCAN": 0.77, "HISS": 0.94, "r²SCAN": 0.31}, "barrier_rests_on_an_extended_curve_in": "HSE06, DD-r²SCAN, HISS and r²SCAN", "Marcus's_barrier_eV": {"HSE06": 0.22, "DD-r²SCAN": 0.42, "HISS": 0.23, "r²SCAN": 0.13}, "emitted_light_eV": {"HSE06": 0.44, "DD-r²SCAN": 0.56, "HISS": 0.53, "r²SCAN": 0.22}, "its_width_at_0_K_eV": {"HSE06": 0.13, "DD-r²SCAN": 0.13, "HISS": 0.14, "r²SCAN": 0.12}, "absorbed_light_that_frees_the_carrier_eV": {"HSE06": 0.93, "DD-r²SCAN": 0.96, "HISS": 1.26, "r²SCAN": 0.4}, "doubts_on_the_cross_section": "An attractive centre often captures much faster through its hydrogen-like states.", "direct_multiphonon_cross_section_at_300_K_cm²": {"HSE06": 2e-17, "DD-r²SCAN": 3.9e-19, "HISS": 4.2e-18, "r²SCAN": 7.1e-15}, "its_range_among_the_hybrids_in_decades": 1.7, "in_HSE06": {"coupling_eV_per_u½Å": 0.0065, "coupling_taken_at": "Cl_O(0)", "Sommerfeld_factor_at_300_K": 16.0, "coefficient_at_300_K_cm³_per_s": 1.7e-10, "cross_section_cm²": {"150 K": 1.6e-17, "450 K": 3.6e-17}, "its_activation_energy_near_300_K_eV": 0.03}}, "agreement_between_methods": {"the_level_lies": {"in the gap's lower half": "HSE06, DD-r²SCAN, HISS and r²SCAN"}, "the_lower_barrier_on_the_curves_is": {"the hole's": "DD-r²SCAN and r²SCAN"}, "the_electron's_capture_is": {"inverted": "HSE06, DD-r²SCAN, HISS and r²SCAN"}, "the_hole's_capture_is": {"inverted": "HSE06, DD-r²SCAN, HISS and r²SCAN"}, "range_of_λ_among_the_hybrids_as_percent_of_its_mean": 62}, "atoms_in_HSE06": {"orbital_that_takes_the_carrier": "By Löwdin's projections at x = 0.5 and one k-point, which can make like atoms differ, it has 34% on Cu4 (mostly d), 10% on O1 (mostly p), 7% on Cu8 (mostly d), 6% on Cu11 (mostly d), 6% on Cl1 (mostly p) and 6% on Cu10 (mostly d), and 7% on the half of the atoms that is furthest from the defect.", "bonds_and_near_distances_that_change_most_Å_from_0_to_-1": ["Cu12–Cl1 3.209 → 2.728", "Cu4–Cl1 2.282 → 2.660", "Cu9–Cl1 2.568 → 2.919", "Cu3–Cu1 2.460 → 2.365", "Cl1–Cu1 2.162 → 2.126", "Cu9–O2 1.886 → 1.852"], "columns": "atom | place at x = 0, in Å from the defect's middle | move to x = 1, in Å | moments at x = 0 and 1, in μB | Bader charges likewise", "nearest_atoms": ["Cl1 | 0.84 0.21 -0.23 | -0.27 -0.60 -0.09 | 0.07 0.00 | -0.61 -0.66", "O1 | -1.73 0.98 -1.01 | 0.12 0.26 -0.08 | 0.10 0.00 | -1.14 -1.17", "Cu1 | 0.46 -1.21 1.35 | 0.16 0.21 0.36 | 0.02 0.00 | 0.23 0.22", "Cu3 | 2.43 -1.03 2.81 | 0.15 -0.06 0.21 | 0.00 0.00 | 0.28 0.25", "Cu4 | -0.17 1.67 -1.67 | 0.20 0.14 -0.07 | 0.45 0.00 | 0.88 0.61", "Cu5 | -2.15 -0.60 -1.76 | 0.09 0.23 -0.03 | 0.01 0.00 | 0.59 0.59", "Cu6 | -2.08 1.70 0.61 | 0.11 0.07 -0.03 | 0.01 0.00 | 0.59 0.58", "Cu7 | 0.80 -2.87 2.93 | 0.07 0.01 0.14 | 0.01 0.00 | 0.25 0.23", "Cu8 | -3.93 1.64 -1.62 | 0.03 0.03 -0.05 | 0.05 0.00 | 0.65 0.61", "Cu9 | 2.80 1.62 0.64 | -0.21 -0.11 -0.07 | 0.01 0.00 | 0.62 0.61", "Cu10 | -1.82 1.68 -3.70 | -0.06 0.01 -0.05 | 0.08 0.00 | 0.62 0.59", "Cu11 | -1.82 3.72 -1.61 | -0.05 0.02 -0.04 | 0.07 0.00 | 0.61 0.60", "O2 | 1.58 2.61 1.68 | -0.11 -0.08 -0.05 | 0.00 0.00 | -1.16 -1.17", "Cu12 | 0.46 -2.67 -1.58 | -0.01 -0.05 -0.14 | 0.00 0.00 | 0.61 0.62"]}, "curves_in_HSE06": {"columns": "x | Q in u½Å | the cell's energy in eV above its own minimum, of Cl_O(0) | of Cl_O(-1). Brackets mark a point that the curve leaves out, as one charge's electrons are changing their state there or before it, and a dash one that wasn't obtained.", "points": ["-1.57 | -14.45 | 2.638 | (3.144)", "-1.18 | -10.92 | 1.412 | 1.912", "-0.82 | -7.53 | 0.629 | 1.085", "-0.45 | -4.17 | 0.173 | 0.537", "0.00 | 0.00 | 0.000 | 0.190", "0.17 | 1.54 | 0.015 | 0.132", "0.33 | 3.07 | 0.052 | 0.093", "0.50 | 4.61 | 0.096 | 0.062", "0.67 | 6.14 | 0.140 | 0.034", "0.83 | 7.68 | 0.183 | 0.011", "1.00 | 9.21 | 0.232 | 0.000", "1.45 | 13.38 | (0.459) | 0.141", "1.89 | 17.39 | – | 0.671", "2.22 | 20.47 | – | 1.434", "2.56 | 23.62 | – | 2.665"]}, "host_crystal": {"primitive_cell_Å": ["4.2470 0.0000 0.0000", "0.0000 4.2470 0.0000", "0.0000 0.0000 4.2470"], "supercell_matrix": [[-2, 1, 2], [2, -2, 1], [2, 1, 2]], "nearest_image_Å": 12.7, "means_over_directions_in_HSE06": {"optical_permittivity": 6.43, "static_permittivity": 7.32, "mean_longitudinal_optical_phonon_meV": 73}, "masses_of_one_band_and_valley_in_HSE06": {"electron": {"density_of_states": 0.86, "harmonic_mean": 0.86}, "hole": {"density_of_states": 1.9, "harmonic_mean": 0.49}}}, "notes_on_the_results": {"notes_with_values_in_HSE06_unless_they_name_another_method": ["This Cl_O(0) lies 0.47 eV above the lowest that was found at that charge, and so is metastable. The level between the two charges' lowest states is at 1.18 eV from the valence band's edge.", "In Cl_O(0), Cl has left its site.", "Cl_O(0) is never the lowest charge (a negative U), by at least 0.09 eV: +1 and -1 are equal at 1.27 eV from the valence band's edge.", "In HSE06 and HISS an atom moves by over 0.6 Å, so one straight vibration describes the change only roughly.", "In HISS the level stops moving along the line before it reaches the conduction band. An excited state, which an extended curve may follow, or other motions could still take it there, so this doesn't show that electrons are captured slowly."]}, "run_times": ["HSE06 relaxation and search for lower electronic states in our DFT code, 4 runs (120 atoms): 30 to 61 s each on one H100.", "HSE06 in our DFT code: both charges' relaxations, the points of both curves, and the searches for lower electronic states (120 atoms): 240 s on one H100.", "HSE06 relaxation of the perfect supercell, and band edges in the primitive cell, in our DFT code (120 atoms): 11 s on one H100.", "HSE06 electron–phonon couplings with the band edges in our DFT code (120 atoms): 134 s on one H100.", "DD-r²SCAN in our DFT code: both charges' relaxations, the points of both curves, and the searches for lower electronic states (120 atoms): 259 s on one H100.", "DD-r²SCAN relaxation of the perfect supercell, and band edges in the primitive cell, in our DFT code (120 atoms): 13 s on one H100.", "HISS in our DFT code: both charges' relaxations, the points of both curves, and the searches for lower electronic states (120 atoms): 263 s on one H100.", "HISS relaxation of the perfect supercell, and band edges in the primitive cell, in our DFT code (120 atoms): 23 s on one H100.", "r²SCAN in our DFT code: both charges' relaxations, the points of both curves, and the searches for lower electronic states (120 atoms): 760 s on 32 vCPUs (Intel Xeon 6975P-C).", "r²SCAN relaxation of the perfect supercell, and band edges in the primitive cell, in our DFT code (120 atoms): 19 s on 32 vCPUs (AMD EPYC)."]}